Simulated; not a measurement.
{"formula": "TiVMoIr", "space_group": "F-43m", "property": "Mössbauer parameters", "of": {"nucleus": "193Ir"}, "method": {"name": "r²SCAN", "program": "dft", "known_error": "In our tests its isomer shifts missed 7 measured ones by 0.12 mm/s on average, of a range of 2.5, but none was in an alloy."}, "notes": ["The parameters are for atoms at rest. They are calculated with harder PAW data than usual. Velocities are for the γ ray of 73 keV.", "The isomer shift is against Ir metal, from the density at the nucleus by a straight line that is fitted to the measured shifts of 7 sites. So few sites make the known error itself unsure, and five of them are complex ions, which we calculated in salts of our own choice.", "The values leave out spin–orbit coupling."], "values": {"sites": {"Ir": {"isomer_shift_mm_per_s": 1.66, "quadrupole_splitting_mm_per_s": 0}}}, "structure": {"cell": {"a": 6.133}, "sites": [["Ti", "4a", 0, 0, 0], ["V", "4b", 0.5, 0.5, 0.5], ["Mo", "4c", 0.25, 0.25, 0.25], ["Ir", "4d", 0.75, 0.75, 0.75]], "relaxed_in": "r²SCAN", "starting_structure": "a calculated one from the Alexandria database"}, "ground_state": {"method": "r²SCAN", "program": "dft", "energy_above_hull_meV_per_atom": 9, "magnetic_order": "none"}, "notes_on_the_results": {"notes": ["By Löwdin's projections, Ir's d orbitals hold 7.87 electrons. These counts move charge from anions to cations, so they compare only between sites with like neighbours, and to about 0.03 electron.", "The remaining notes are on the crystal's structure and ground state.", "Spin–orbit coupling takes the ground state's density of states at the Fermi level from 0.26 to 0.11 per eV per atom."]}, "run_times": {"this_property": ["r²SCAN single point with electric field gradients, 2 runs (4 atoms, 800 eV cutoff): 38 s (19×19×19 k-mesh) and 86 s (26×26×26 k-mesh) on 4 vCPUs (AMD EPYC).", "r²SCAN single point (4 atoms, 15×15×15 k-mesh): 11 s on 4 vCPUs (AMD EPYC).", "Together these used 9.0 vCPU-minutes."]}}